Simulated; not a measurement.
{"material": "amorphous Si₈₃Ca₁₇ oxynitride with 61% N", "family": "silicate glasses and oxynitrides", "design": {"base": "Si", "second": "Ca", "second_percent": 17, "third": null, "third_percent": 0, "fourth": null, "fourth_percent": 0, "nitrogen": 61}, "nominal_atomic_percent": {"Ca": 7.08, "N": 35.61, "O": 22.77, "Si": 34.55}, "method": "One cell of this glass, which learned potentials quenched from the melt and DFT then relaxed. One cell's values scatter about the glass's. Springs kept the hot anions from pairing. So fast a quench leaves more disorder than a real glass has, and the composition may really crystallise or unmix. VASP then calculated the cells in r²SCAN+rVV10 at one k-point, without spin. A cell counts as relaxed if no force is over 0.15 eV/Å. A learned potential proposes how the ions follow a strain or a field, and directions in which it slides are pinned. That can leave one cell's modulus a fifth too high. The moduli are Voigt's averages, an upper bound. Neighbours are counted within 1.32 times the cation's usual distance to its three nearest anions, and their means are over the cations. The mean bond length averages each kind of bond's median. The formation energy is from the elements' crystals and molecules, whose runs had their own cutoff and k-meshes, with no correction. The electrons' responses are plain r²SCAN's. The spectrum is of independent electrons on a finer mesh, with the empty bands raised by HSE06's shift. Tauc's line is fitted where α is 30,000 to 200,000 per cm, and no gap is given where it ends well below the cells' lowest transitions. The index is at 633 nm, from ε∞ in a finite field, with that spectrum's dispersion.", "check_against_measurements": {"summary": "Against measurements on dense films and bulk glasses of oxides and oxynitrides, this method's mean error, and its root-mean-square error in a change, were: density 1% low and 5% (45 cases); Young's modulus 18% low and 21% (29 cases); index 1% high and 3% (34 cases); dielectric constant κ 3% low and 37% (76 cases); Tauc gap 13% low and 23% (31 cases, and 1 with no value). Over amorphous materials of all sorts, they were 1% high and 2% for 50 bond lengths, and 1% high and 13% for 53 coordination numbers. No formation energy or thermal conductivity was compared.", "properties": {"density": {"bar": "met", "least_change_taken_as_resolved": "12%"}, "Young's modulus": {"bar": "missed, with an error in a change of 21% (23% among films), against a bar of 11% and 64% for predicting no change", "least_change_taken_as_resolved": "26%"}, "refractive index": {"bar": "missed, with an error in a change of 4.1% among films, against a bar of 3.5% and 19% for predicting no change", "least_change_taken_as_resolved": "7%"}, "dielectric constant κ": {"bar": "missed, with an error in a change of 37% (45% among films), against a bar of 15% and 90% for predicting no change", "least_change_taken_as_resolved": "45%"}, "Tauc gap": {"bar": "missed, with an error in a change of 23%, against a bar of 9% and 39% for predicting no change", "least_change_taken_as_resolved": "26%"}, "mean bond length": {"bar": "missed, with an error in a change of 2.7% among films, against a bar of 2% and 22% for predicting no change", "least_change_taken_as_resolved": "4%"}, "mean coordination number": {"bar": "missed, with an error in a change of 13% (15% among films), against a bar of 10% and 69% for predicting no change", "least_change_taken_as_resolved": "17%"}}}, "atoms_in_the_cell": {"Ca": 7, "N": 36, "O": 23, "Si": 35}, "density_g_per_cm3": 2.856, "youngs_modulus_gpa": 155.936, "mean_coordination": 4.405, "mean_bond_length_angstrom": 1.904, "formation_energy_ev_per_atom": -1.845, "bulk_modulus_gpa": 117.393, "shear_modulus_gpa": 60.979, "failures": [], "structure_from_the_learned_potential": {"cubic_cell_side_angstrom": 10.756, "positions_angstrom": {"Ca": [[1.619, 9.8, 2.907], [7.78, 2.118, 9.098], [9.192, 5.239, 6.341], [5.297, 9.366, 3.893], [9.191, 8.284, 2.101], [9.041, 1.192, 4.395], [2.872, 7.722, 9.538]], "N": [[2.269, 8.193, 1.148], [8.986, 7.916, 6.098], [0.065, 1.846, 0.289], [6.498, 2.327, 0.513], [7.292, 7.967, 3.739], [2.279, 2.968, 1.701], [0.019, 9.309, 7.131], [4.462, 4.203, 0.368], [0.125, 6.767, 2.19], [10.531, 5.206, 4.514], [5.657, 3.402, 8.773], [2.449, 5.679, 8.318], [4.429, 3.179, 3.502], [5.091, 0.846, 5.091], [5.377, 9.202, 6.239], [6.242, 10.435, 10.121], [6.0, 0.902, 7.695], [7.551, 8.493, 0.178], [3.539, 2.088, 7.024], [2.65, 10.335, 6.34], [4.964, 5.642, 7.229], [1.761, 3.086, 9.257], [1.492, 0.659, 8.648], [4.012, 9.544, 8.65], [1.103, 8.262, 4.628], [3.165, 7.727, 6.529], [6.014, 5.551, 2.37], [2.665, 1.005, 3.959], [8.984, 7.298, 8.788], [2.427, 5.711, 5.425], [4.12, 1.478, 9.736], [5.923, 3.261, 5.903], [6.428, 5.916, 9.977], [4.823, 9.135, 1.671], [0.716, 3.89, 6.752], [9.901, 2.208, 8.388]], "O": [[8.885, 0.159, 10.419], [7.253, 5.034, 7.42], [8.775, 1.566, 1.947], [10.421, 10.261, 1.776], [6.891, 10.658, 1.947], [1.834, 5.399, 0.523], [8.213, 9.686, 8.277], [10.625, 5.028, 8.971], [1.706, 3.399, 4.246], [3.515, 7.816, 3.574], [9.145, 2.789, 5.836], [8.976, 6.069, 0.088], [4.376, 6.795, 0.695], [7.33, 5.487, 4.958], [0.538, 7.297, 10.248], [6.88, 2.071, 3.437], [7.502, 10.356, 5.397], [9.567, 9.523, 4.354], [8.59, 5.832, 2.734], [3.315, 5.299, 2.56], [0.347, 1.073, 6.188], [10.432, 4.042, 1.968], [4.985, 5.557, 4.74]], "Si": [[3.876, 9.186, 6.994], [9.753, 0.68, 0.96], [7.79, 9.839, 9.83], [6.064, 10.687, 6.251], [0.678, 3.064, 1.257], [6.045, 5.039, 5.969], [1.204, 6.917, 1.006], [7.226, 6.25, 3.486], [10.113, 6.356, 9.684], [5.483, 5.592, 0.689], [7.099, 1.572, 1.848], [1.135, 10.672, 7.131], [0.466, 1.902, 9.334], [6.149, 9.606, 0.881], [3.747, 7.884, 1.824], [1.165, 4.597, 5.195], [10.188, 5.463, 2.932], [8.102, 8.828, 4.925], [3.294, 6.055, 6.933], [1.321, 4.477, 8.299], [5.233, 2.475, 7.301], [2.988, 4.466, 1.175], [6.003, 5.078, 8.476], [5.599, 2.365, 4.46], [2.782, 2.569, 3.383], [7.808, 6.971, 10.103], [10.547, 8.658, 5.493], [4.984, 0.085, 9.042], [4.691, 4.882, 3.33], [5.141, 2.779, 10.362], [3.342, 0.923, 5.543], [9.264, 8.574, 7.666], [2.489, 7.385, 4.957], [2.816, 1.831, 8.615], [10.395, 2.49, 6.795]]}}, "structure_relaxed_by_dft": {"cubic_cell_side_angstrom": 10.748, "positions_angstrom": {"Ca": [[1.624, 9.785, 2.891], [7.789, 2.11, 9.109], [9.179, 5.194, 6.323], [5.283, 9.396, 3.878], [9.193, 8.278, 2.128], [9.061, 1.187, 4.378], [2.846, 7.741, 9.521]], "N": [[2.256, 8.18, 1.131], [8.973, 7.912, 6.092], [0.069, 1.839, 0.29], [6.51, 2.33, 0.516], [7.264, 7.981, 3.733], [2.283, 2.966, 1.701], [0.033, 9.287, 7.127], [4.461, 4.204, 0.365], [0.113, 6.754, 2.173], [10.518, 5.187, 4.503], [5.669, 3.403, 8.772], [2.418, 5.696, 8.308], [4.434, 3.174, 3.5], [5.089, 0.855, 5.095], [5.383, 9.203, 6.231], [6.248, 10.43, 10.12], [6.003, 0.905, 7.699], [7.544, 8.481, 0.196], [3.542, 2.084, 7.03], [2.66, 10.325, 6.334], [4.945, 5.625, 7.226], [1.755, 3.083, 9.258], [1.504, 0.652, 8.639], [4.03, 9.537, 8.644], [1.09, 8.247, 4.6], [3.166, 7.725, 6.519], [6.006, 5.554, 2.373], [2.673, 0.998, 3.959], [8.975, 7.3, 8.792], [2.413, 5.713, 5.423], [4.127, 1.482, 9.73], [5.926, 3.264, 5.904], [6.415, 5.918, 9.974], [4.805, 9.148, 1.671], [0.723, 3.876, 6.742], [9.899, 2.186, 8.38]], "O": [[8.887, 0.149, 10.41], [7.244, 5.06, 7.416], [8.781, 1.547, 1.956], [10.422, 10.237, 1.768], [6.875, 10.659, 1.968], [1.819, 5.377, 0.519], [8.198, 9.676, 8.266], [10.598, 5.008, 8.947], [1.714, 3.386, 4.239], [3.507, 7.828, 3.562], [9.141, 2.775, 5.83], [8.958, 6.027, 0.08], [4.373, 6.802, 0.693], [7.323, 5.491, 4.953], [0.532, 7.279, 10.227], [6.894, 2.084, 3.447], [7.503, 10.366, 5.393], [9.55, 9.515, 4.341], [8.578, 5.86, 2.736], [3.312, 5.304, 2.56], [0.35, 1.056, 6.181], [10.408, 4.028, 1.97], [4.973, 5.551, 4.743]], "Si": [[3.883, 9.179, 6.988], [9.757, 0.673, 0.955], [7.789, 9.819, 9.827], [6.068, 10.69, 6.254], [0.682, 3.081, 1.237], [6.043, 5.039, 5.971], [1.197, 6.902, 0.996], [7.209, 6.263, 3.485], [10.094, 6.334, 9.669], [5.474, 5.593, 0.691], [7.105, 1.578, 1.858], [1.149, 10.649, 7.127], [0.471, 1.884, 9.33], [6.143, 9.606, 0.889], [3.735, 7.892, 1.81], [1.163, 4.583, 5.183], [10.17, 5.452, 2.922], [8.078, 8.826, 4.93], [3.281, 6.053, 6.926], [1.315, 4.469, 8.294], [5.24, 2.477, 7.302], [2.988, 4.46, 1.176], [5.991, 5.085, 8.476], [5.605, 2.367, 4.463], [2.788, 2.56, 3.37], [7.797, 6.964, 10.108], [10.536, 8.651, 5.481], [4.993, 0.092, 9.045], [4.687, 4.879, 3.329], [5.148, 2.78, 10.361], [3.34, 0.935, 5.549], [9.261, 8.567, 7.661], [2.479, 7.383, 4.947], [2.819, 1.831, 8.618], [10.394, 2.475, 6.791]]}}, "run_times": ["melt and quench on the learned potential PET-MAD-S 1.6 (with VASP's single points, to correct its pressure), 6 runs (96 to 101 atoms): 5,778 to 6,545 s each on 4 vCPUs (AMD EPYC).", "r²SCAN+rVV10 relaxation in VASP, 6 runs (96 to 101 atoms): 216 to 523 s each on 16 vCPUs (AMD EPYC, Intel Xeon).", "r²SCAN response to a field in VASP, 4 runs (101 atoms): 844 to 1,541 s each on 16 vCPUs (AMD EPYC, Intel Xeon).", "r²SCAN+rVV10 force constants in VASP, 4 runs (101 atoms): 485 to 523 s each on 16 vCPUs (AMD EPYC).", "r²SCAN+rVV10 elastic constants in VASP, 6 runs (96 to 101 atoms): 694 to 1,055 s each on 16 vCPUs (AMD EPYC, Intel Xeon).", "HSE06 levels in VASP, 4 runs (101 atoms): 98 to 147 s each on 16 vCPUs (AMD EPYC, Intel Xeon).", "r²SCAN optical spectrum in VASP, 4 runs (101 atoms): 496 to 603 s each on 16 vCPUs (AMD EPYC)."]}